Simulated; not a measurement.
{"formula": "CrVAsO6", "space_group": "P4_2nm", "property": "effective masses", "method": {"name": "r²SCAN+U without spin–orbit coupling or phonons, as the bare bands' conductivity masses, averaged over each edge's carriers at 300 K", "program": "The DFT code and BoltzTraP2 26.3.1"}, "notes": ["A carrier's mass is the harmonic mean over directions.", "The distance to the next band is the least at one k-point, among the states within 0.1 eV of the edge.", "The moments are held in their order, which a real crystal may have lost at 300 K. Another order, even of nearly the same energy, can halve or double a heavy mass.", "Values are capped at 50 mₑ. A heavier mass is only rough, and the interpolation's noise can make it far too light.", "These masses can depend strongly on the U, and with the same U two codes differed by a quarter in one of our tests. Real carriers in such a crystal may hop as small polarons, which are left out.", "The remaining notes are on the crystal's structure and ground state.", "In our tests on oxides, the gap in r²SCAN with a U missed measured ones by 0.5 eV on average, and was about as often too wide as too narrow.", "r²SCAN+U can choose the wrong magnetic order, or give one to a crystal that really has none."], "caution": "Some of these results are doubtful; see the notes after them.", "values": {"electron_mass_mₑ": 3.8, "electron_masses_by_direction_mₑ": {"in the ab plane": 2.6, "along c": "over 50"}, "electron_density_of_states_mass_mₑ": 4.6, "effective_density_of_conduction_states_at_300_K_per_cm3": 2.5e+20, "conduction_bottom_at": "M", "distance_to_the_next_conduction_band_of_its_spin_eV": 0.46, "hole_mass_mₑ": 3.0, "hole_masses_by_direction_mₑ": {"in the ab plane": 2.0, "along c": "over 50"}, "hole_density_of_states_mass_mₑ": 4.4, "effective_density_of_valence_states_at_300_K_per_cm3": 2.3e+20, "valence_top_at": "M", "distance_to_the_next_valence_band_of_its_spin_eV": 0.36}, "structure": {"cell": {"a": 4.441, "c": 8.74}, "sites": [["Cr", "2a", 0, 0, 0], ["V", "2a", 0, 0, 0.3309], ["As", "2a", 0, 0, 0.6642], ["O", "4c", 0.1883, 0.1883, 0.503], ["O", "4c", 0.1944, 0.1944, 0.8217], ["O", "4c", 0.2077, 0.2077, 0.1662]], "relaxed_in": "r²SCAN+U (U = 1 eV on Cr and 1 eV on V)", "starting_structure": "a calculated one from the Alexandria database"}, "ground_state": {"method": "r²SCAN+U", "program": "dft", "energy_above_hull_meV_per_atom": 0, "magnetic_order": "antiferromagnetic"}, "notes_on_the_results": {"notes": ["Holes, whose edge lies at M: 2.05 mₑ in the ab plane and 97 along c, with a harmonic mean of 3.04. Their density-of-states mass, with all bands and valleys, is 4.38 mₑ. At the edge's own wavevector, the next band of its spin lies 0.58 eV lower. Among the states within 0.1 eV of the edge, that vertical distance falls to about 0.36 eV.", "The gap of these bands, 1.14 eV, is well under HSE06's, 2.55, but HSE06 can overstate the gaps of such compounds, so either may be the nearer."], "on_the_method": {"known_error": "We have no test on magnets or on bands as narrow as its electrons' and holes', whose masses depend strongly on the functional and the U, and whose real carriers often hop as small polarons."}}, "run_times": {"this_property": ["r²SCAN+U single point with band energies, 5 runs (18 atoms, 216 k-points, spin-polarised): from 20 s (bands at 64 k-points) to 61 s (bands at 320 k-points) on 16 vCPUs (AMD EPYC), summing to 3.2 min.", "BoltzTraP2, band interpolation and Boltzmann transport (18 atoms, 10 bands, 321 irreducible k-points): 7 s on 4 vCPUs (AMD EPYC).", "Together these used 52 vCPU-minutes."]}}